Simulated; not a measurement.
{"material": "anatase TiO₂ with 4 Ge for Ti in 8 formula units, with its cations in a quasi-random order, stress-free", "wanted": "its permittivity, soft modes and gap, as a capacitor's dielectric", "series": ["anatase TiO₂ with 4 M for Ti in 8 formula units, with its cations in a quasi-random order, stress-free: M changes", "anatase TiO₂ with n times 1 Ge for Ti, with its cations in a quasi-random order, stress-free: the share changes"], "method": "Plane-wave PAW DFT in VASP 6.6.1 (a patched build, r10), at 0 K and without spin, in a neutral periodic cell, Ti₄Ge₄O₁₆. It has a cutoff of 600 eV, mostly the GW potentials, a correction for Pulay stress, and 8 k-points, moved a quarter of a step off Γ. Its cations' order is the one in that cell whose pair correlations are nearest to a random alloy's. The learned potential PET-MAD searched for distortions from 34 shaken starts, and PBEsol relaxed its lowest minimum. As the cell repeats, its added Ge atoms form endless sheets of sites under 4 Å apart. Each functional relaxed the atoms and the lattice itself, and went on downhill wherever a vibration at Γ was unstable, alone or with a strain, whose stiffness was taken from the learned potential. So only distortions with this cell's period were tried. Force constants are by central differences: along all 69 directions in PBEsol, and along the soft and polar ones (13 in r²SCAN+rVV10 and 11 in the LDA) in the others, with PBEsol's between the rest. Optical permittivities and Born charges are by perturbation theory, which VASP doesn't have for meta-GGAs. So each permittivity that is labelled r²SCAN+rVV10 has that functional's structure and forces, but PBEsol's optical part and Born charges on that structure. For fields of 1 MV/cm, the atoms are relaxed at fixed strain under the field's forces on their zero-field Born charges, with the symmetry that the field leaves. Gaps are on a finer mesh through Γ. A hybrid's is for the r²SCAN+rVV10 structure, as PBEsol's gap there plus the hybrid's change from it on a coarse mesh. The dielectric-dependent hybrid is PBE0 with its share of exact exchange set to 1 over PBEsol's mean optical permittivity there. In r²SCAN+rVV10 the force on an atom of Ge has a numerical ripple as it crosses the real-space grid. That was measured by sliding the whole crystal rigidly, at one k-point, and taken off the force constants, though some of it remains in the structure and in the values in a field. ", "definitions": "Permittivities are relative and at fixed strain, for one domain with classical ions at 0 K, and have no part from moving walls, hopping defects or carriers. a, b and c are the conventional axes of the ideal anatase structure, as this cell deforms them. Where it shears them, values along a, b and c are along the three perpendicular directions that lie nearest to them. A mean is a third of the trace. A numerical range is for every force constant being 0.1 eV/Å² stiffer or softer, and a permittivity is given as over a value where a direction that carries a dipole is too flat to resolve. The permittivity between two fields is the change in electric displacement over the change in field, each applied to the relaxed cell. An axis's soft mode is the lowest transverse vibration that gives at least a tenth of the ions' permittivity along it, or else the one that gives most. Where several give about a tenth, a slight change in the forces can change which that is. A negative frequency is an imaginary one. A polar distortion is one that allows a polarisation which the ions on their ideal sites wouldn't, and may be only a dopant's off-centring. Shifts are from the nearest ideal sites, less the anions' mean shift. Their polarisation has no part from the electrons, and includes that of the atoms that move around a dopant or vacancy, which isn't ferroelectricity. Space groups hold within 0.012 Å, and coordinations are Hoppe's effective ones. A cell's framework is the bonds of the cations on Ti's sites, up to 1.3 times each one's mean length. The cell counts as its phase while it keeps most of the ideal framework's bonds, gains few others, and keeps roughly its shape, so it may be tilted, distorted, or rebuilt around a dopant.", "known_errors": ["Against measurements, where the first method is judged by marks that were set beforehand. In these checks alone, a cell with any polar distortion counts as having a 1/ε of 0, since none of the measured crystals is ferroelectric.", "1/ε of rutile, anatase, SnO₂ and GeO₂ at room temperature, in r²SCAN+rVV10, PBEsol and the LDA: 7 values are off by a mean 27%, 31% and 21%, or with signs −23%, −31% and −19% (mark 20%). That misses.", "1/ε of rutile, titanates and BaZrO₃ under 50 K, in r²SCAN+rVV10, PBEsol and the LDA: 6 values are off by a mean 32%, 49% and 31%, or with signs −27%, −49% and −2.7% (mark 20%). That misses.", "1/ε between undoped oxides or their axes, in r²SCAN+rVV10, PBEsol and the LDA: 20 changes are off by 23%, 24% and 26% of their mean size (mark 50%); the sign is right in 20, 20 and 20 of 20 (mark 80%). That passes. Scored again afterwards, with each polar cell's own permittivity: 20 changes are off by 24%, 26% and 26% of their mean size; the sign is right in 20, 19 and 20 of 20.", "1/ε with doping or alloying, in rutile, perovskites and MgO, where Al in rutile has only a sign, in r²SCAN+rVV10, PBEsol and the LDA: 7 changes are off by 132%, 122% and 136% of their mean size (mark 50%); the sign is right in 8, 5 and 7 of 10 (mark 80%). That misses. Scored again afterwards, with each polar cell's own permittivity: 7 changes are off by 62%, 72% and 63% of their mean size; the sign is right in 8, 6 and 7 of 10.", "SrTiO₃'s permittivity between ±1 MV/cm at room temperature, from a fit that is probably extrapolated, and which of two directions in rutile a field lowers more, in r²SCAN+rVV10, PBEsol and the LDA: 1 value is off by 39%, 54% and 17%, or with signs 39%, 54% and 17% (mark 30%); the sign is right in 1, 1 and 1 of 1 (mark 100%). That misses.", "Undoped oxides' soft modes at room temperature, in r²SCAN+rVV10, PBEsol and the LDA: 11 values are off by a mean 17%, 27% and 15%, or with signs −14%, −27% and −9% (mark 15%). That misses.", "Undoped oxides' lattice constants at room temperature, in r²SCAN+rVV10, PBEsol and the LDA: 12 values are off by a mean 0.2%, 0.3% and 1.2%, or with signs −0.2%, −0.3% and −1.2% (mark 0.5%). That passes.", "Undoped oxides' optical permittivity, which for the first method is PBEsol's on its structure, in r²SCAN+rVV10, PBEsol and the LDA: 7 values are off by a mean 15%, 16% and 15%, or with signs 15%, 16% and 15% (mark 10%). That misses.", "Undoped oxides' gaps, mostly optical ones, in HSE06, the dielectric-dependent hybrid, r²SCAN+rVV10, PBEsol and the LDA: 18 values are off by a mean 8%, 6%, 29%, 42% and 40%, or with signs −2.6%, 3.0%, −29%, −42% and −40% (mark 10%); 11 changes are off by 38%, 20%, 38%, 48% and 43% of their mean size (mark 50%); the sign is right in 10, 11, 10, 9 and 10 of 11 (mark 80%). That passes.", "A ferroelectric cell's permittivity is that of one frozen domain. So a dopant or strain that makes it more polar can lower it here, and yet raise it at room temperature, by bringing the Curie point nearer. No such permittivity has a check against measurements.", "A finer k-mesh moved a soft mode's force constant by up to 0.1 eV/Å² in rutile, anatase and SrTiO₃, which is about 3% of a permittivity of 100, and 30% of one of 1,000. Equivalent axes can differ by as much. Four cases were repeated whole on finer meshes, which moved their gaps by under 1%.", "In the first 63 repeats in Quantum ESPRESSO, with other potentials, PBEsol's 1/ε differed by a median 3%. Soft crystals differed more: KTaO₃'s permittivity was about 330 here and 2,500 there, and BaO's 109 and 75.", "A doped cell is one arrangement, and not an average over them. So the arrangement, and the cell's shape, can decide the sign of a change, and of a trend with the share.", "The learned potential slightly favours polar forms. Of the first 135 cells that were searched again from another seed, two ended lower, by 1 and 4 meV per formula unit. "], "static_permittivity_along_a_b_c": {"r²SCAN+rVV10": [22.6, 22.6, 14.3], "PBEsol": [24.0, 24.0, 14.7], "LDA": [21.6, 21.6, 14.2]}, "mean_static_permittivity": {"r²SCAN+rVV10": 19.8, "PBEsol": 20.9, "LDA": 19.1}, "principal_static_permittivities": {"r²SCAN+rVV10": [14.3, 21.5, 23.6], "PBEsol": [14.7, 22.9, 25.0], "LDA": [14.2, 20.8, 22.4]}, "optical_permittivity_along_a_b_c": {"PBEsol on the r²SCAN+rVV10 structure": [5.32, 5.32, 5.22], "PBEsol": [5.32, 5.32, 5.24], "LDA": [5.28, 5.28, 5.19]}, "along b (the most polarisable axis in PBEsol)": {"static_permittivity's_numerical_range": {"r²SCAN+rVV10": [22.4, 22.8], "PBEsol": [23.7, 24.2], "LDA": [21.4, 21.7]}, "permittivity_between_fields_of_±1_MV_per_cm": {"r²SCAN+rVV10": 22.5, "PBEsol": 24.0, "LDA": 21.5}, "polarisation_gained_in_each_field_uC_per_cm2": {"r²SCAN+rVV10": [1.9, 1.9], "PBEsol": [2.03, 2.03], "LDA": [1.82, 1.82]}, "energy_stored_in_each_field_J_per_cm3": {"r²SCAN+rVV10": [0.95, 0.95], "PBEsol": [1.01, 1.01], "LDA": [0.91, 0.91]}}, "soft_mode_along_a_b_c_per_cm": {"r²SCAN+rVV10": [303, 303, 437], "PBEsol": [287, 287, 426], "LDA": [295, 295, 438]}, "its_share_of_the_ions'_permittivity": {"r²SCAN+rVV10": [0.26, 0.26, 0.82], "PBEsol": [0.26, 0.26, 0.82], "LDA": [0.18, 0.18, 0.81]}, "the_cell's_lowest_and_highest_optical_vibration_per_cm": {"PBEsol": [74, 812]}, "gap_eV": {"r²SCAN+rVV10": 2.59, "PBEsol": 2.21, "LDA": 2.18, "HSE06": 3.87, "dielectric-dependent hybrid": 4.01}, "dielectric-dependent_hybrid's_share_of_exact_exchange": 0.189, "space_group": {"r²SCAN+rVV10": "P222_1", "PBEsol": "P222_1", "LDA": "P222_1"}, "a_b_c_A": {"r²SCAN+rVV10": [3.724, 3.724, 9.403], "PBEsol": [3.728, 3.728, 9.475], "LDA": [3.696, 3.696, 9.403]}, "angles_deg": {"r²SCAN+rVV10": [90.0, 90.0, 90.0], "PBEsol": [90.0, 90.0, 90.0], "LDA": [90.0, 90.0, 90.0]}, "volume_per_formula_unit_A3": {"r²SCAN+rVV10": 32.61, "PBEsol": 32.91, "LDA": 32.11}, "mean_polar_shift_of_Ti_along_a_b_c_A": {"r²SCAN+rVV10": [0.0, 0.0, 0.0], "PBEsol": [0.0, 0.0, 0.0], "LDA": [0.0, 0.0, 0.0]}, "what_explains_them_in_r²SCAN+rVV10": {"by_element": {"Ge": {"mean_bond_A": 1.892, "shortest_bond_A": 1.881, "coordination": 6.0, "largest_shift_A": 0.07, "mean_PBEsol_born_charge_along_a_b_c_e": [4.58, 4.58, 4.5]}, "Ti": {"mean_bond_A": 1.94, "shortest_bond_A": 1.919, "coordination": 6.0, "largest_shift_A": 0.03, "mean_PBEsol_born_charge_along_a_b_c_e": [5.74, 5.74, 4.99]}, "O": {"largest_shift_A": 0.11, "mean_PBEsol_born_charge_along_a_b_c_e": [-2.58, -2.58, -2.37]}}, "framework's_bonds": {"ideal": 48, "lost": 0, "new": 0}, "valence_edge": {"over_the_mean_potential_at_the_oxygen_cores_eV": 122.63, "elements'_shares": {"O": 0.98}}, "conduction_edge": {"over_the_mean_potential_at_the_oxygen_cores_eV": 125.22, "elements'_shares": {"Ti": 0.98}}}, "changes": {"from": "anatase TiO₂, stress-free", "1000 over the mean static permittivity": {"r²SCAN+rVV10": 29.5, "PBEsol": 28.6, "LDA": 29.9, "methods_agree_on_the_sign": "yes"}, "the permittivity between fields of ±1 MV/cm along the most polarisable axis": {"r²SCAN+rVV10": -34.8, "PBEsol": -38.6, "LDA": -31.6, "methods_agree_on_the_sign": "yes"}, "the gap, in eV": {"r²SCAN+rVV10": 0.04, "PBEsol": 0.07, "LDA": 0.07, "HSE06": 0.18, "dielectric-dependent hybrid": 0.51, "methods_agree_on_the_sign": "yes"}}, "second_code": {"method": "PBEsol in Quantum ESPRESSO 7.5, with PseudoDojo's norm-conserving potentials at 100 Ry, on VASP's PBEsol structure and k-points. It has its own optical permittivity, Born charges and forces, with the ions free only along VASP's responses to fields. A negative inverse means that this structure is unstable there.", "1000_over_each_principal_static_permittivity": {"VASP": [40.0, 43.6, 68.0], "Quantum ESPRESSO": [40.6, 44.0, 67.8]}, "mean_optical_permittivity": {"VASP": 5.29, "Quantum ESPRESSO": 5.29}, "its_pressure_less_VASP's_GPa": -0.3}, "r²SCAN+rVV10_structure": {"cell_A": [[3.724, 3.724, 0.0], [3.724, -3.724, 0.0], [0.0, 0.0, -9.403]], "fractional_positions": {"Ge": "0.9999 0.5000 0.5000; 0.5001 0.0000 0.5000; 0.2500 0.2500 0.2578; 0.2500 0.7500 0.7422", "Ti": "0.0021 0.0000 0.0000; 0.7500 0.2500 0.7465; 0.7500 0.7500 0.2535; 0.4979 0.5000 0.0000", "O": "0.0009 0.4959 0.2999; 0.0009 0.5041 0.7001; 0.0074 0.9994 0.7875; 0.4991 0.0041 0.2999; 0.2500 0.2500 0.0533; 0.2500 0.2500 0.4595; 0.4991 0.9959 0.7001; 0.0074 0.0006 0.2125; 0.2500 0.7500 0.5405; 0.2500 0.7500 0.9467; 0.4926 0.5006 0.7875; 0.7500 0.2500 0.5382; 0.7500 0.7500 0.0458; 0.7500 0.7500 0.4618; 0.7500 0.2500 0.9542; 0.4926 0.4994 0.2125"}}, "run_times": ["a search with the learned potential PET-MAD (24 atoms): 76 s on 16 vCPUs (AMD EPYC).", "PBEsol permittivity and Born charges by perturbation theory in Quantum ESPRESSO (24 atoms): 1,356 s on 16 vCPUs (AMD EPYC).", "PBEsol forces on displaced atoms in Quantum ESPRESSO, 3 runs (24 atoms): 249 to 325 s each on 16 vCPUs (AMD EPYC)."]}